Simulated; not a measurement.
{"formula": "BaSr3Ga2", "space_group": "Pmc2_1", "property": "relaxed structure and formation energy", "method": {"name": "r²SCAN", "program": "dft", "known_error": "On alloys and other crystals with few anions or none in our tests, it missed measured formation enthalpies by 0.05 eV per atom and volumes by 1.5% on average. Its competing phases and elements may have used any of our builds. Put on one zero, their energies agreed within 0.13 meV per atom in nine of ten, but about one magnetic run in fifty ended in another state."}, "notes": ["A learned potential took the relaxation's first steps, and DFT finished it. No distortion of lower symmetry was looked for, except any that an order of spins or orbitals brings, so the crystal may be unstable against one.", "The hull is built from a list of measured and predicted phases of these elements, in the same method. Most of those were relaxed by a learned potential and then loosely by DFT, which in a few left the potential's cell as it was.", "The states at the Fermi level are averaged over about 0.1 eV.", "A label such as Sr1 counts that element's sites, in the structure's order.", "The formation energy is relative to bcc Ba, fcc Sr (ferromagnetic in r²SCAN, unlike the real metal; the moments lower that metal by about 8 meV per Sr atom) and α-Ga.", "Our list of phases has no other structure of this formula, so none was compared."], "caution": "Some of these results are doubtful; see the notes after them.", "values": {"formation_energy_eV_per_atom": -0.287, "energy_above_hull_meV_per_atom": 61, "cohesive_energy_eV_per_atom": 2.47, "band_gap_eV": 0.0, "states_at_fermi_level_per_eV_per_atom": 0.55, "unenhanced_sommerfeld_coefficient_mJ_per_K2_per_mol_of_atoms": 1.29, "density_g_per_cm3": 3.81, "volume_Å3_per_atom": 39.18, "magnetic_order": "antiferromagnetic", "kind_of_order_is_decided_in_this_method": true, "net_moment_μB_per_formula_unit": 0.0, "dimensions_of_bonding": 3, "is_polar": true, "nearest_neighbours_Å": {"Sr–Ga": 3.25, "Ba–Ga": 3.5}, "neighbours": {"Ba": "4 Ga (2 at 3.50 and 2 at 3.53 Å) and 5 Sr (1 at 4.08, 2 at 4.11 and 2 at 4.16 Å)", "Sr1": "4 Ga (2 at 3.27, 1 at 3.39 and 1 at 3.78 Å), 6 Sr (4 at 3.99 and 2 at 4.13 Å) and 1 Ba at 4.08 Å", "Sr2": "4 Ga (2 at 3.25, 1 at 3.56 and 1 at 3.73 Å), 3 Sr (2 at 3.99 and 1 at 4.10 Å) and 4 Ba (2 at 4.11 and 2 at 4.16 Å)", "Sr3": "4 Ga (2 at 3.44 and 2 at 3.51 Å) and 5 Sr (2 at 3.99, 1 at 4.10 and 2 at 4.13 Å)", "Ga1": "8 Sr at 3.25 to 3.78 Å", "Ga2": "4 Sr (2 at 3.27, 1 at 3.56 and 1 at 3.73 Å) and 4 Ba (2 at 3.50 and 2 at 3.53 Å)"}, "lowest_mixture_of_other_formulas": [{"formula": "Sr8Ga7", "space_group": "P2_13", "share_of_atoms": 0.714, "formation_energy_eV_per_atom": -0.481, "structure_is_from": "the Materials Project"}, {"formula": "Ba13Sr2", "space_group": "P-1", "share_of_atoms": 0.186, "formation_energy_eV_per_atom": -0.022, "structure_is_from": "Alexandria"}, {"formula": "BaSr17", "space_group": "C2/m", "share_of_atoms": 0.1, "formation_energy_eV_per_atom": -0.006, "structure_is_by_analogy": true}], "energy_above_that_mixture_meV_per_atom": 61}, "structure": {"cell": {"a": 4.408, "b": 11.269, "c": 9.464}, "sites": [["Ba", "2a", 0, 0.0723, 0], ["Sr", "2a", 0, 0.3045, 0.3306], ["Sr", "2b", 0.5, 0.204, 0.6616], ["Sr", "2b", 0.5, 0.4349, 0.9963], ["Ga", "2a", 0, 0.4127, 0.7082], ["Ga", "2b", 0.5, 0.0933, 0.2903]], "relaxed_in": "r²SCAN", "before_relaxation": {"source": "a calculated one from the Alexandria database", "space_group": "Pmc2_1", "cell": {"a": 4.359, "b": 11.345, "c": 9.592}, "sites": [["Ba", "2a", 0, 0.0765, 0], ["Sr", "2a", 0, 0.3039, 0.3293], ["Sr", "2b", 0.5, 0.2038, 0.6601], ["Sr", "2b", 0.5, 0.4331, 0.9941], ["Ga", "2a", 0, 0.417, 0.7066], ["Ga", "2b", 0.5, 0.0891, 0.2909]]}}, "notes_on_the_results": {"notes": ["Only some starts reach its moments, and DFT often gives such a metal moments that the real one lacks, so this one's may not be real."]}, "run_times": {"relaxation_and_ground_state": ["The learned potential PET-MAD, first guess at the structure, which DFT may not use (12 atoms): 10 s on 4 vCPUs (AMD EPYC).", "r²SCAN single point, 5 runs (12 atoms): from 16 s (72 k-points, light settings) to 2.1 min (72 k-points, spin-polarised, light settings) on 4 vCPUs (AMD EPYC), summing to 6.0 min.", "r²SCAN single point, 6 runs (spin-polarised, light settings): from 27 s (12 atoms, 72 k-points) to 42 s (24 atoms, 36 k-points) on 16 vCPUs (AMD EPYC), summing to 3.2 min.", "r²SCAN relaxation, 3 runs: from 17 s (12 atoms, 192 k-points, 3 steps) to 1.9 min (24 atoms, 96 k-points, spin-polarised, 5 steps) on 16 vCPUs (AMD EPYC), summing to 2.5 min.", "r²SCAN single point with band energies (24 atoms, 96 k-points, bands at 84 k-points, spin-polarised): 3.3 min on 16 vCPUs (AMD EPYC).", "Together these used 2.8 vCPU-hours."]}}